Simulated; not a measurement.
{"formula": "NiMn2O8", "space_group": "P-3", "property": "infrared spectrum", "method": {"name": "r²SCAN+U+rVV10 (U = 2.4 eV on Ni and 1.7 eV on Mn), from the harmonic vibrations at Γ and the Born charges, with those charges from Berry phases, and with the electronic permittivity in HSE06", "program": "dft", "known_error": "In our tests of r²SCAN on 200 measured infrared and Raman lines of 41 crystals, half of the frequencies were within 1.6% and nine in ten within 7%, soft ones worst, but no intensity was compared with a measurement; none of those tests was on a magnet."}, "notes": ["In our tests HSE06's electronic permittivity was 5% below the measured one in MnO, and 7 to 25% below PBEsol+U's in four oxides.", "By symmetry, the optical modes are 5Ag + 5Eg, seen in Raman spectra alone; and 5Au + 5Eu, seen in infrared spectra alone.", "Only a few kinds of bond are examined in naming a mode's motion, so it may also stretch others.", "The lines are at their harmonic, transverse frequencies. Stability away from Γ wasn't calculated. Intensities are areas, averaged over directions and for a mole of the formula as it's written. A relative one has the largest as 100, and is null where symmetry forbids the line. Brackets give the direction of the field that is absorbed. Only the main shares of the kinetic energy are given.", "The remaining notes are on the crystal's structure and ground state.", "In our tests on oxides of divalent Mn or Ni, the gap in r²SCAN with a U was mostly too narrow, by up to 1.8 eV.", "r²SCAN+U+rVV10 can choose the wrong magnetic order, or give one to a crystal that really has none."], "caution": "The crystal's structure or ground state is in some doubt; see the notes after the results.", "values": {"infrared_active_lines": 10, "strongest_line_cm-1": 921, "its_intensity_km_per_mol": 3224, "total_intensity_km_per_mol": 4692, "highest_polar_longitudinal_frequency_cm-1": 1068, "lines": [{"frequency_cm-1": 93, "symmetry": "Eg", "relative_intensity": null, "raman_active": true, "kinetic_energy": "O 74%, Mn 26%"}, {"frequency_cm-1": 137, "symmetry": "Eu (⊥ c)", "relative_intensity": 0, "raman_active": false, "kinetic_energy": "O 95%", "motion": "turns MnO₄ groups"}, {"frequency_cm-1": 150, "symmetry": "Ag", "relative_intensity": null, "raman_active": true, "kinetic_energy": "O 56%, Mn 44%", "motion": "shifts MnO₄ groups"}, {"frequency_cm-1": 170, "symmetry": "Eg", "relative_intensity": null, "raman_active": true, "kinetic_energy": "O 79%, Mn 21%"}, {"frequency_cm-1": 190, "symmetry": "Au (∥ c)", "relative_intensity": 0, "raman_active": false, "kinetic_energy": "O 56%, Ni 39%"}, {"frequency_cm-1": 242, "symmetry": "Eu (⊥ c)", "relative_intensity": 7, "raman_active": false, "kinetic_energy": "Ni 67%, O 23%"}, {"frequency_cm-1": 282, "symmetry": "Ag", "relative_intensity": null, "raman_active": true, "kinetic_energy": "O 89%", "motion": "turns MnO₄ groups"}, {"frequency_cm-1": 321, "symmetry": "Au (∥ c)", "relative_intensity": 1, "raman_active": false, "kinetic_energy": "O 52%, Ni 36%", "motion": "stretches Ni–O"}, {"frequency_cm-1": 379, "symmetry": "Eu (⊥ c)", "relative_intensity": 1, "raman_active": false, "kinetic_energy": "O 91%", "motion": "bends MnO₄ groups"}, {"frequency_cm-1": 386, "symmetry": "Eg", "relative_intensity": null, "raman_active": true, "kinetic_energy": "O 95%", "motion": "bends MnO₄ groups"}, {"frequency_cm-1": 409, "symmetry": "Ag", "relative_intensity": null, "raman_active": true, "kinetic_energy": "O 86%", "motion": "bends MnO₄ groups"}, {"frequency_cm-1": 411, "symmetry": "Au (∥ c)", "relative_intensity": 0, "raman_active": false, "kinetic_energy": "O 80%", "motion": "bends MnO₄ groups"}, {"frequency_cm-1": 435, "symmetry": "Eg", "relative_intensity": null, "raman_active": true, "kinetic_energy": "O 83%, Mn 17%", "motion": "bends MnO₄ groups"}, {"frequency_cm-1": 454, "symmetry": "Eu (⊥ c)", "relative_intensity": 3, "raman_active": false, "kinetic_energy": "O 78%, Mn 16%", "motion": "bends MnO₄ groups"}, {"frequency_cm-1": 909, "symmetry": "Ag", "relative_intensity": null, "raman_active": true, "kinetic_energy": "O 98%", "motion": "stretches Mn–O symmetrically"}, {"frequency_cm-1": 910, "symmetry": "Au (∥ c)", "relative_intensity": 5, "raman_active": false, "kinetic_energy": "O 97%", "motion": "stretches Mn–O"}, {"frequency_cm-1": 915, "symmetry": "Eg", "relative_intensity": null, "raman_active": true, "kinetic_energy": "O 69%, Mn 31%", "motion": "stretches Mn–O antisymmetrically"}, {"frequency_cm-1": 921, "symmetry": "Eu (⊥ c)", "relative_intensity": 100, "raman_active": false, "kinetic_energy": "O 70%, Mn 30%", "motion": "stretches Mn–O antisymmetrically"}, {"frequency_cm-1": 1030, "symmetry": "Au (∥ c)", "relative_intensity": 27, "raman_active": false, "kinetic_energy": "O 73%, Mn 27%", "motion": "stretches Mn–O antisymmetrically"}, {"frequency_cm-1": 1048, "symmetry": "Ag", "relative_intensity": null, "raman_active": true, "kinetic_energy": "O 71%, Mn 29%", "motion": "stretches Mn–O antisymmetrically"}]}, "structure": {"cell": {"a": 4.933, "c": 6.793}, "sites": [["Ni", "1a", 0, 0, 0], ["Mn", "2d", "1/3", "2/3", 0.2518], ["O", "2d", "1/3", "2/3", 0.482], ["O", "6g", 0.0417, 0.3446, 0.1724]], "relaxed_in": "r²SCAN+U+rVV10 (U = 2.4 eV on Ni and 1.7 eV on Mn)", "starting_structure": "a guess, made by putting other elements into another crystal's structure, and relaxing or resizing it with learned potentials"}, "ground_state": {"method": "r²SCAN+U+rVV10", "program": "dft", "energy_above_hull_meV_per_atom": 381, "magnetic_order": "ferromagnetic", "kind_of_order_is_decided_in_this_method": false}, "notes_on_the_results": {"notes": ["The Born charges, as means over directions and each element's atoms, are 2.34 for Ni, 2.99 for Mn and −1.04 for O. A line's dipole needn't follow from the mean Born charges, since their principal values run from −2.76 to −0.12 for O.", "The remaining notes are on the crystal's structure and ground state.", "The magnetic order is undecided, since the lowest states are too close to rank with confidence.", "The gap depends on the order: in r²SCAN+U+rVV10 and on the same k-points, another state, with opposed spins and no net moment, has a gap that is 0.10 eV wider."]}, "run_times": {"this_property": ["r²SCAN+U+rVV10 finite-difference Γ-point phonons with their ground state (11 atoms, 150 k-points, spin-polarised): 3.4 min on 16 vCPUs (Intel Xeon).", "r²SCAN+U+rVV10 single point with Berry-phase polarisation, 12 runs (11 atoms, 180 k-points, spin-polarised): 4 to 28 s each on 16 vCPUs, summing to 3.8 min.", "HSE06 single point (11 atoms, 36 k-points, spin-polarised): 20 s on 16 vCPUs (Intel Xeon).", "HSE06 DFPT permittivity and Born charges with their ground state (11 atoms, 36 k-points, further k-points of its own for the field's response, spin-polarised): 3.7 min on 16 vCPUs (Intel Xeon).", "Together these used 3.0 vCPU-hours."]}}